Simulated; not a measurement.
{"formula": "Rb2SrCeO4", "space_group": "P2/m", "property": "electric field gradients and quadrupole couplings", "method": {"name": "r²SCAN", "program": "dft", "known_error": "In our tests on 74 crystals, 83 quadrupole couplings of various elements lay typically 10% from the measured ones, and within 25% four times in five, though small ones can be far off."}, "notes": ["The gradients are for atoms at rest. Vzz is the tensor's principal value of largest size. A coupling is the size of eQVzz/h, for the isotope's tabulated quadrupole moment Q (Stone, IAEA, INDC(NDS)-0833, 2021). A site's number counts its element's sites in the structure's order.", "Spin–orbit coupling is left out, which can move the gradients at and beside Ce. In our tests it moved some heavy elements' by next to nothing, and Bi's in Bi₂Se₃ by over half.", "The remaining notes are on the crystal's structure and ground state.", "The gap in r²SCAN is typically 20 to 30% too narrow, by our tests."], "caution": "Some of these results are doubtful; see the notes after them.", "structure": {"cell": {"a": 6.315, "b": 3.662, "c": 6.833, "beta": 108.12}, "sites": [["Rb", "1a", 0, 0, 0], ["Rb", "1e", 0.5, 0.5, 0], ["Sr", "1f", 0, 0.5, 0.5], ["Ce", "1g", 0.5, 0, 0.5], ["O", "2m", 0.2646, 0, 0.6787], ["O", "2n", 0.2931, 0.5, 0.3172]], "relaxed_in": "r²SCAN", "starting_structure": "a calculated one from the Alexandria database"}, "values": {"sites": {"Rb1": {"Vzz_1e21_V_per_m2": -7.82, "asymmetry": 0.0, "Vzz_axis": "at 40° to its shortest bond (to O)", "isotope": "87Rb", "quadrupole_coupling_size_MHz": 25.3, "highest_NQR_line_MHz": 12.6}, "Rb2": {"Vzz_1e21_V_per_m2": -12.8, "asymmetry": 0.35, "Vzz_axis": "at 37° to its shortest bond (to O)", "isotope": "87Rb", "quadrupole_coupling_size_MHz": 41.2, "highest_NQR_line_MHz": 21.0}, "Sr": {"Vzz_1e21_V_per_m2": 10.1, "asymmetry": 0.6, "isotope": "87Sr", "quadrupole_coupling_size_MHz": 74.8, "highest_NQR_line_MHz": 12.1}, "Ce": {"Vzz_1e21_V_per_m2": 22.3, "asymmetry": 0.29}, "O1": {"Vzz_1e21_V_per_m2": -1.21, "asymmetry": 0.92, "isotope": "17O", "quadrupole_coupling_size_MHz": 0.746, "highest_NQR_line_MHz": 0.2}, "O2": {"Vzz_1e21_V_per_m2": -1.89, "asymmetry": 0.26, "isotope": "17O", "quadrupole_coupling_size_MHz": 1.17, "highest_NQR_line_MHz": 0.347}}}, "ground_state": {"method": "r²SCAN", "program": "dft", "energy_above_hull_meV_per_atom": 0, "magnetic_order": "none"}, "notes_on_the_results": {"notes": ["Where the asymmetry is near 1, Vzz's sign and axis say little."]}, "run_times": {"this_property": ["r²SCAN single point with electric field gradients (8 atoms, 250 k-points): 39 s on 4 vCPUs (Intel Xeon)."]}}